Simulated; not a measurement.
{"material": "monolayer MoS₂ on Sn(101)", "family": "contacts to monolayer semiconductors", "design": {"channel": "MoS2", "contact": "Sn", "face": "(101)"}, "system": "monolayer MoS₂ on Sn(101)", "channel": "MoS₂", "contact": "Sn", "contact_structure": "white tin", "contact_face": "(101)", "method": "One unstrained sheet on a slab of the contact, relaxed in r²SCAN+rVV10 by our DFT code, with 0.1 eV of Gaussian smearing, from a structure that the learned potential PET-MAD had chosen and relaxed. The free sheet's HSE06 band edges, with spin–orbit shifts from r²SCAN in VASP, are placed by the electrostatic potential at the sheet's innermost atoms. The values are the cells' weighted mean.", "check_against_measurements": {"summary": "Against published spectra of 18 monolayers on clean conductors (such as those of Bruix et al.), hole barriers were 0.20 eV off (root mean square, and 0.64 at worst), and the change from one channel to another 0.13 eV off, while three monolayer transistors' electron barriers (Xing et al. and Liu et al.) were 0.16 to 0.63 eV under the calculated ones. The change from one contact to another is much less sure: in those spectra it was 0.23 eV off, no better than predicting no change (0.20), and in devices, mostly of thicker flakes that were calculated as one sheet, it was 0.34 eV off against 0.42, a gain that rests on one laboratory's series, with only 5 of 14 large calculated changes measured at half their size or more. One more measured contact gave no result, as its relaxation didn't settle. A later comparison, with one spectrum each of MoSSe, WSSe, PtTe₂, phosphorene, arsenene and PbI₂ (such as that of Sakano et al.), was worse: their hole barriers were 0.38 eV off (0.73 for phosphorene), and a change of channel 0.41 eV, against 0.73 for predicting none. Beyond those, only the dichalcogenides of Mo and W, PtSe₂, InSe and GaSe were compared. The other properties, the metallic compounds and most of the other contacts weren't.", "properties": {"electron barrier": {"bar": "missed, with an error of 0.23 eV in a change of contact in spectra, against 0.20 for predicting no change, though it met the bar in devices and, over all the spectra, for a change of channel", "least_change_taken_as_resolved": "0.45 eV"}, "hole barrier": {"bar": "missed, with an error of 0.23 eV in a change of contact in spectra, against 0.20 for predicting no change, though it met the bar in devices and, over all the spectra, for a change of channel", "least_change_taken_as_resolved": "0.45 eV"}}, "failed": {"a barrier's change between two contacts, against spectra": "an error in a change of 0.23 eV, against a bar of 0.40 and 0.20 for predicting no change, though it beat that against devices"}}, "limits": "This is an ideal, clean and static contact to an undoped sheet, unlike a metal that is evaporated straight onto one. The free sheet's edges are moved rigidly, which leaves out the contact's screening of the gap and the mixing of their states. Barriers read from transistors can be far lower. Only pure Fe, Co and Ni have spin, and no charge density wave is looked for, though a contact's free top layer can relax into one. The sheet can shift one thin slab's work function by up to about 0.3 eV.", "definitions": "The electron barrier is the sheet's conduction edge less the Fermi level, and the hole barrier the Fermi level less its valence edge. The spacing is between the two facing planes of atoms. The work of separation parts the two without letting either relax.", "free_sheet": {"structure": "2H", "lattice_A": [3.172, 3.172], "ionisation_energy_eV": 6.305, "electron_affinity_eV": 4.228}, "values": {"electron_barrier_eV": 0.343, "hole_barrier_eV": 1.735, "work_function_of_slab_underside_eV": 4.128, "vacuum_level_change_on_adding_sheet_eV": 0.455, "rigid_work_of_separation_J_per_m2": 0.405, "spacing_between_outer_planes_A": 3.134}, "cells": [{"contact_thickness": "8 planes", "contact_strains": [0.0137, -0.0067], "area_A2": 156.87, "weight": 0.5, "values": {"electron_barrier_eV": 0.383, "hole_barrier_eV": 1.695, "work_function_of_slab_underside_eV": 4.187, "vacuum_level_change_on_adding_sheet_eV": 0.436, "rigid_work_of_separation_J_per_m2": 0.384, "spacing_between_outer_planes_A": 3.184}, "largest_force_eV_per_A": 0.013, "structure_from_learned_potential": {"cell_A": [[-9.517, 0.0, 0.0], [3.172, -16.484, 0.0], [0.0, 0.0, 28.945]], "symbols": ["Mo", "S", "S", "Mo", "S", "S", "Mo", "S", "S", "Mo", "S", "S", "Mo", "S", "S", "Mo", "S", "S", "Mo", "S", "S", "Mo", "S", "S", "Mo", "S", "S", "Mo", "S", "S", "Mo", "S", "S", "Mo", "S", "S", "Mo", "S", "S", "Mo", "S", "S", "Mo", "S", "S", "Mo", "S", "S", "Mo", "S", "S", "Mo", "S", "S", "Sn", "Sn", "Sn", "Sn", "Sn", "Sn", "Sn", "Sn", "Sn", "Sn", "Sn", "Sn", "Sn", "Sn", "Sn", "Sn", "Sn", "Sn", "Sn", "Sn", "Sn", "Sn", "Sn", "Sn", "Sn", "Sn", "Sn", "Sn", "Sn", "Sn", "Sn", "Sn", "Sn", "Sn", "Sn", "Sn", "Sn", "Sn", "Sn", "Sn", "Sn", "Sn", "Sn", "Sn", "Sn", "Sn", "Sn", "Sn", "Sn", "Sn", "Sn", "Sn", "Sn", "Sn", "Sn", "Sn", "Sn", "Sn", "Sn", "Sn", "Sn", "Sn", "Sn", "Sn"], "positions_A": [[-11.132, -29.9, 20.382], [-11.132, -28.063, 21.936], [-11.131, -28.068, 18.834], [-12.72, -27.148, 20.375], [-12.718, -25.318, 21.934], [-12.717, -25.314, 18.82], [-7.96, -29.898, 20.381], [-7.959, -28.065, 21.937], [-7.956, -28.07, 18.825], [-9.542, -27.151, 20.378], [-9.544, -25.318, 21.936], [-9.541, -25.318, 18.827], [-11.13, -24.403, 20.376], [-11.129, -22.573, 21.938], [-11.128, -22.57, 18.826], [-12.715, -21.656, 20.38], [-12.716, -19.826, 21.942], [-12.713, -19.826, 18.828], [-14.3, -18.911, 20.384], [-14.301, -17.079, 21.944], [-14.299, -17.082, 18.83], [-4.783, -29.898, 20.381], [-4.786, -28.064, 21.936], [-4.784, -28.069, 18.822], [-6.372, -27.152, 20.376], [-6.373, -25.318, 21.934], [-6.373, -25.32, 18.824], [-7.958, -24.401, 20.376], [-7.958, -22.571, 21.937], [-7.959, -22.566, 18.822], [-9.544, -21.655, 20.378], [-9.546, -19.825, 21.94], [-9.546, -19.82, 18.826], [-11.132, -18.907, 20.382], [-11.133, -17.076, 21.943], [-11.131, -17.071, 18.829], [-12.718, -16.161, 20.383], [-12.719, -14.328, 21.941], [-12.719, -14.328, 18.827], [-4.787, -24.404, 20.375], [-4.788, -22.572, 21.936], [-4.784, -22.567, 18.831], [-6.374, -21.653, 20.378], [-6.373, -19.826, 21.941], [-6.37, -19.818, 18.829], [-7.959, -18.909, 20.383], [-7.96, -17.079, 21.945], [-7.957, -17.078, 18.833], [-9.544, -16.163, 20.386], [-9.545, -14.328, 21.942], [-9.544, -14.332, 18.835], [-6.371, -16.164, 20.387], [-6.373, -14.329, 21.942], [-6.368, -14.335, 18.83], [-0.057, 0.158, 15.584], [-5.615, -1.902, 15.629], [-1.645, -3.95, 15.598], [-7.21, -6.016, 15.624], [-3.244, -8.058, 15.58], [0.728, -10.124, 15.603], [-4.824, -12.197, 15.627], [-0.848, -14.255, 15.608], [-4.314, -5.279, 15.259], [-0.346, -7.35, 15.226], [-5.886, -9.431, 15.244], [-1.927, -11.485, 15.261], [2.039, -13.545, 15.22], [-3.503, -15.608, 15.236], [-2.722, -1.18, 15.231], [-8.266, -3.249, 15.229], [-8.977, -1.4, 12.904], [-5.011, -3.46, 12.904], [-1.046, -5.521, 12.904], [-6.598, -7.581, 12.904], [-2.632, -9.642, 12.904], [1.333, -11.702, 12.904], [-4.218, -13.763, 12.904], [-0.253, -15.823, 12.904], [-3.687, -6.902, 12.603], [0.278, -8.962, 12.603], [-5.273, -11.023, 12.603], [-1.308, -13.083, 12.603], [2.657, -15.144, 12.603], [-6.066, -0.72, 12.603], [-2.101, -2.781, 12.603], [-7.652, -4.841, 12.603], [-8.437, -2.8, 10.019], [-4.471, -4.86, 10.019], [-0.506, -6.921, 10.019], [-6.058, -8.981, 10.019], [-2.092, -11.042, 10.019], [1.873, -13.102, 10.019], [-3.678, -15.163, 10.019], [-2.885, -0.74, 10.019], [-3.147, -8.302, 9.669], [0.818, -10.362, 9.669], [-4.733, -12.423, 9.669], [-0.768, -14.483, 9.669], [-9.492, -0.06, 9.669], [-5.526, -2.12, 9.669], [-1.561, -4.181, 9.669], [-7.112, -6.241, 9.669], [-7.897, -4.2, 7.371], [-3.931, -6.26, 7.371], [0.034, -8.321, 7.371], [-5.517, -10.381, 7.371], [-1.552, -12.442, 7.371], [2.413, -14.502, 7.371], [-6.31, -0.079, 7.371], [-2.345, -2.14, 7.371], [-2.607, -9.702, 7.0], [1.358, -11.762, 7.0], [-4.193, -13.823, 7.0], [-0.228, -15.883, 7.0], [-8.952, -1.46, 7.0], [-4.986, -3.52, 7.0], [-1.021, -5.581, 7.0], [-6.572, -7.641, 7.0]]}, "structure_after_dft": {"cell_A": [[-9.517, 0.0, 0.0], [3.172, -16.484, 0.0], [0.0, 0.0, 28.945]], "symbols": ["Mo", "S", "S", "Mo", "S", "S", "Mo", "S", "S", "Mo", "S", "S", "Mo", "S", "S", "Mo", "S", "S", "Mo", "S", "S", "Mo", "S", "S", "Mo", "S", "S", "Mo", "S", "S", "Mo", "S", "S", "Mo", "S", "S", "Mo", "S", "S", "Mo", "S", "S", "Mo", "S", "S", "Mo", "S", "S", "Mo", "S", "S", "Mo", "S", "S", "Sn", "Sn", "Sn", "Sn", "Sn", "Sn", "Sn", "Sn", "Sn", "Sn", "Sn", "Sn", "Sn", "Sn", "Sn", "Sn", "Sn", "Sn", "Sn", "Sn", "Sn", "Sn", "Sn", "Sn", "Sn", "Sn", "Sn", "Sn", "Sn", "Sn", "Sn", "Sn", "Sn", "Sn", "Sn", "Sn", "Sn", "Sn", "Sn", "Sn", "Sn", "Sn", "Sn", "Sn", "Sn", "Sn", "Sn", "Sn", "Sn", "Sn", "Sn", "Sn", "Sn", "Sn", "Sn", "Sn", "Sn", "Sn", "Sn", "Sn", "Sn", "Sn", "Sn", "Sn"], "positions_A": [[-11.126, -29.898, 20.355], [-11.129, -28.064, 21.91], [-11.124, -28.066, 18.803], [-12.715, -27.147, 20.348], [-12.714, -25.316, 21.905], [-12.714, -25.315, 18.785], [-7.955, -29.896, 20.351], [-7.952, -28.066, 21.911], [-7.954, -28.064, 18.795], [-9.538, -27.149, 20.359], [-9.542, -25.314, 21.909], [-9.538, -25.32, 18.795], [-11.128, -24.401, 20.348], [-11.128, -22.569, 21.905], [-11.132, -22.569, 18.789], [-12.716, -21.653, 20.353], [-12.717, -19.821, 21.907], [-12.714, -19.824, 18.786], [-14.3, -18.907, 20.347], [-14.299, -17.076, 21.902], [-14.303, -17.077, 18.783], [-4.779, -29.895, 20.353], [-4.78, -28.063, 21.906], [-4.782, -28.065, 18.783], [-6.367, -27.149, 20.352], [-6.37, -25.316, 21.908], [-6.371, -25.317, 18.794], [-7.956, -24.398, 20.351], [-7.959, -22.566, 21.903], [-7.958, -22.568, 18.779], [-9.544, -21.653, 20.345], [-9.545, -19.823, 21.903], [-9.548, -19.82, 18.785], [-11.132, -18.905, 20.35], [-11.131, -17.074, 21.905], [-11.128, -17.074, 18.787], [-12.715, -16.159, 20.345], [-12.712, -14.331, 21.906], [-12.715, -14.325, 18.784], [-4.784, -24.402, 20.351], [-4.788, -22.569, 21.906], [-4.784, -22.568, 18.798], [-6.375, -21.652, 20.347], [-6.372, -19.821, 21.903], [-6.373, -19.82, 18.787], [-7.959, -18.906, 20.347], [-7.956, -17.078, 21.907], [-7.958, -17.074, 18.79], [-9.542, -16.161, 20.354], [-9.54, -14.328, 21.907], [-9.539, -14.33, 18.797], [-6.37, -16.16, 20.351], [-6.368, -14.33, 21.91], [-6.365, -14.329, 18.792], [-0.069, 0.211, 15.587], [-5.615, -1.851, 15.618], [-1.633, -3.918, 15.618], [-7.195, -5.978, 15.609], [-3.235, -8.021, 15.599], [0.739, -10.096, 15.591], [-4.828, -12.166, 15.617], [-0.865, -14.218, 15.603], [-4.29, -5.276, 15.293], [-0.328, -7.345, 15.279], [-5.872, -9.423, 15.289], [-1.918, -11.474, 15.307], [2.032, -13.53, 15.283], [-3.51, -15.598, 15.283], [-2.706, -1.184, 15.281], [-8.252, -3.243, 15.277], [-8.977, -1.4, 12.905], [-5.011, -3.46, 12.905], [-1.046, -5.521, 12.905], [-6.598, -7.581, 12.905], [-2.632, -9.642, 12.905], [1.333, -11.702, 12.905], [-4.218, -13.763, 12.905], [-0.253, -15.823, 12.905], [-3.687, -6.902, 12.634], [0.278, -8.962, 12.634], [-5.273, -11.023, 12.634], [-1.308, -13.083, 12.634], [2.657, -15.144, 12.634], [-6.066, -0.72, 12.634], [-2.101, -2.781, 12.634], [-7.652, -4.841, 12.634], [-8.437, -2.8, 10.065], [-4.471, -4.86, 10.065], [-0.506, -6.921, 10.065], [-6.058, -8.981, 10.065], [-2.092, -11.042, 10.065], [1.873, -13.102, 10.065], [-3.678, -15.163, 10.065], [-2.885, -0.74, 10.065], [-3.147, -8.302, 9.715], [0.818, -10.362, 9.715], [-4.733, -12.423, 9.715], [-0.768, -14.483, 9.715], [-9.492, -0.06, 9.715], [-5.526, -2.12, 9.715], [-1.561, -4.181, 9.715], [-7.112, -6.241, 9.715], [-7.897, -4.2, 7.402], [-3.931, -6.26, 7.402], [0.034, -8.321, 7.402], [-5.517, -10.381, 7.402], [-1.552, -12.442, 7.402], [2.413, -14.502, 7.402], [-6.31, -0.079, 7.402], [-2.345, -2.14, 7.402], [-2.607, -9.702, 7.051], [1.358, -11.762, 7.051], [-4.193, -13.823, 7.051], [-0.228, -15.883, 7.051], [-8.952, -1.46, 7.051], [-4.986, -3.52, 7.051], [-1.021, -5.581, 7.051], [-6.572, -7.641, 7.051]]}}, {"contact_thickness": "10 planes", "contact_strains": [0.0137, -0.0067], "area_A2": 156.87, "weight": 0.5, "values": {"electron_barrier_eV": 0.303, "hole_barrier_eV": 1.774, "work_function_of_slab_underside_eV": 4.07, "vacuum_level_change_on_adding_sheet_eV": 0.474, "rigid_work_of_separation_J_per_m2": 0.425, "spacing_between_outer_planes_A": 3.084}, "largest_force_eV_per_A": 0.014, "structure_from_learned_potential": {"cell_A": [[-9.517, 0.0, 0.0], [3.172, -16.484, 0.0], [0.0, 0.0, 31.677]], "symbols": ["Mo", "S", "S", "Mo", "S", "S", "Mo", "S", "S", "Mo", "S", "S", "Mo", "S", "S", "Mo", "S", "S", "Mo", "S", "S", "Mo", "S", "S", "Mo", "S", "S", "Mo", "S", "S", "Mo", "S", "S", "Mo", "S", "S", "Mo", "S", "S", "Mo", "S", "S", "Mo", "S", "S", "Mo", "S", "S", "Mo", "S", "S", "Mo", "S", "S", "Sn", "Sn", "Sn", "Sn", "Sn", "Sn", "Sn", "Sn", "Sn", "Sn", "Sn", "Sn", "Sn", "Sn", "Sn", "Sn", "Sn", "Sn", "Sn", "Sn", "Sn", "Sn", "Sn", "Sn", "Sn", "Sn", "Sn", "Sn", "Sn", "Sn", "Sn", "Sn", "Sn", "Sn", "Sn", "Sn", "Sn", "Sn", "Sn", "Sn", "Sn", "Sn", "Sn", "Sn", "Sn", "Sn", "Sn", "Sn", "Sn", "Sn", "Sn", "Sn", "Sn", "Sn", "Sn", "Sn", "Sn", "Sn", "Sn", "Sn", "Sn", "Sn", "Sn", "Sn", "Sn", "Sn", "Sn", "Sn", "Sn", "Sn", "Sn", "Sn", "Sn", "Sn", "Sn", "Sn", "Sn", "Sn", "Sn", "Sn"], "positions_A": [[-9.224, -24.458, 23.121], [-9.228, -22.623, 24.677], [-9.222, -22.631, 21.563], [-10.81, -21.709, 23.113], [-10.812, -19.874, 24.666], [-10.812, -19.882, 21.549], [-6.053, -24.455, 23.114], [-6.056, -22.625, 24.676], [-6.057, -22.623, 21.56], [-7.642, -21.713, 23.115], [-7.642, -19.87, 24.663], [-7.644, -19.886, 21.562], [-9.231, -18.959, 23.1], [-9.228, -17.126, 24.655], [-9.228, -17.131, 21.536], [-10.812, -16.218, 23.093], [-10.812, -14.383, 24.652], [-10.808, -14.379, 21.556], [-12.402, -13.462, 23.095], [-12.398, -11.64, 24.663], [-12.395, -11.625, 21.55], [-2.881, -24.456, 23.115], [-2.881, -22.623, 24.674], [-2.882, -22.626, 21.566], [-4.47, -21.709, 23.115], [-4.471, -19.873, 24.669], [-4.464, -19.885, 21.555], [-6.051, -18.963, 23.102], [-6.054, -17.126, 24.655], [-6.052, -17.129, 21.548], [-7.642, -16.214, 23.092], [-7.637, -14.383, 24.653], [-7.636, -14.38, 21.541], [-9.22, -13.464, 23.097], [-9.222, -11.64, 24.664], [-9.222, -11.629, 21.546], [-10.808, -10.722, 23.109], [-10.808, -8.894, 24.675], [-10.809, -8.888, 21.561], [-2.882, -18.965, 23.106], [-2.882, -17.124, 24.657], [-2.881, -17.137, 21.547], [-4.466, -16.211, 23.094], [-4.467, -14.381, 24.654], [-4.466, -14.378, 21.536], [-6.051, -13.467, 23.093], [-6.054, -11.639, 24.659], [-6.052, -11.629, 21.547], [-7.64, -10.717, 23.104], [-7.64, -8.89, 24.671], [-7.641, -8.878, 21.557], [-4.467, -10.719, 23.106], [-4.47, -8.893, 24.674], [-4.462, -8.883, 21.563], [-0.026, 0.087, 18.433], [-5.574, -1.985, 18.438], [-1.612, -4.052, 18.509], [-7.15, -6.122, 18.438], [-3.216, -8.192, 18.442], [0.754, -10.241, 18.464], [-4.802, -12.299, 18.5], [-0.841, -14.351, 18.513], [-4.255, -5.434, 17.943], [-0.301, -7.483, 17.971], [-5.857, -9.568, 17.939], [-1.891, -11.627, 17.965], [2.065, -13.65, 17.986], [-3.466, -15.72, 17.95], [-2.657, -1.319, 17.974], [-8.229, -3.379, 17.971], [-8.977, -1.4, 15.76], [-5.011, -3.46, 15.76], [-1.046, -5.521, 15.76], [-6.598, -7.581, 15.76], [-2.632, -9.642, 15.76], [1.333, -11.702, 15.76], [-4.218, -13.763, 15.76], [-0.253, -15.823, 15.76], [-3.687, -6.902, 15.284], [0.278, -8.962, 15.284], [-5.273, -11.023, 15.284], [-1.308, -13.083, 15.284], [2.657, -15.144, 15.284], [-6.066, -0.72, 15.284], [-2.101, -2.781, 15.284], [-7.652, -4.841, 15.284], [-8.437, -2.8, 13.008], [-4.471, -4.86, 13.008], [-0.506, -6.921, 13.008], [-6.058, -8.981, 13.008], [-2.092, -11.042, 13.008], [1.873, -13.102, 13.008], [-3.678, -15.163, 13.008], [-2.885, -0.74, 13.008], [-3.147, -8.302, 12.438], [0.818, -10.362, 12.438], [-4.733, -12.423, 12.438], [-0.768, -14.483, 12.438], [-9.492, -0.06, 12.438], [-5.526, -2.12, 12.438], [-1.561, -4.181, 12.438], [-7.112, -6.241, 12.438], [-7.897, -4.2, 10.125], [-3.931, -6.26, 10.125], [0.034, -8.321, 10.125], [-5.517, -10.381, 10.125], [-1.552, -12.442, 10.125], [2.413, -14.502, 10.125], [-6.31, -0.079, 10.125], [-2.345, -2.14, 10.125], [-2.607, -9.702, 9.658], [1.358, -11.762, 9.658], [-4.193, -13.823, 9.658], [-0.228, -15.883, 9.658], [-8.952, -1.46, 9.658], [-4.986, -3.52, 9.658], [-1.021, -5.581, 9.658], [-6.572, -7.641, 9.658], [-7.357, -5.6, 7.452], [-3.391, -7.66, 7.452], [0.574, -9.721, 7.452], [-4.977, -11.781, 7.452], [-1.012, -13.842, 7.452], [2.953, -15.902, 7.452], [-5.77, -1.479, 7.452], [-1.805, -3.539, 7.452], [-2.067, -11.102, 7.0], [1.898, -13.162, 7.0], [-3.653, -15.223, 7.0], [-2.86, -0.799, 7.0], [-8.412, -2.86, 7.0], [-4.446, -4.92, 7.0], [-0.481, -6.981, 7.0], [-6.032, -9.041, 7.0]]}, "structure_after_dft": {"cell_A": [[-9.517, 0.0, 0.0], [3.172, -16.484, 0.0], [0.0, 0.0, 31.677]], "symbols": ["Mo", "S", "S", "Mo", "S", "S", "Mo", "S", "S", "Mo", "S", "S", "Mo", "S", "S", "Mo", "S", "S", "Mo", "S", "S", "Mo", "S", "S", "Mo", "S", "S", "Mo", "S", "S", "Mo", "S", "S", "Mo", "S", "S", "Mo", "S", "S", "Mo", "S", "S", "Mo", "S", "S", "Mo", "S", "S", "Mo", "S", "S", "Mo", "S", "S", "Sn", "Sn", "Sn", "Sn", "Sn", "Sn", "Sn", "Sn", "Sn", "Sn", "Sn", "Sn", "Sn", "Sn", "Sn", "Sn", "Sn", "Sn", "Sn", "Sn", "Sn", "Sn", "Sn", "Sn", "Sn", "Sn", "Sn", "Sn", "Sn", "Sn", "Sn", "Sn", "Sn", "Sn", "Sn", "Sn", "Sn", "Sn", "Sn", "Sn", "Sn", "Sn", "Sn", "Sn", "Sn", "Sn", "Sn", "Sn", "Sn", "Sn", "Sn", "Sn", "Sn", "Sn", "Sn", "Sn", "Sn", "Sn", "Sn", "Sn", "Sn", "Sn", "Sn", "Sn", "Sn", "Sn", "Sn", "Sn", "Sn", "Sn", "Sn", "Sn", "Sn", "Sn", "Sn", "Sn", "Sn", "Sn", "Sn", "Sn"], "positions_A": [[-9.224, -24.455, 23.002], [-9.225, -22.624, 24.559], [-9.22, -22.625, 21.439], [-10.807, -21.707, 23.001], [-10.808, -19.874, 24.555], [-10.811, -19.877, 21.431], [-6.054, -24.452, 22.996], [-6.052, -22.625, 24.559], [-6.054, -22.618, 21.438], [-7.637, -21.708, 23.004], [-7.639, -19.873, 24.558], [-7.637, -19.879, 21.449], [-9.225, -18.958, 22.997], [-9.224, -17.126, 24.553], [-9.222, -17.129, 21.433], [-10.808, -16.214, 22.994], [-10.812, -14.38, 24.549], [-10.807, -14.378, 21.443], [-12.4, -13.462, 22.991], [-12.398, -11.634, 24.551], [-12.398, -11.629, 21.434], [-2.88, -24.455, 23.002], [-2.877, -22.624, 24.559], [-2.882, -22.625, 21.445], [-4.466, -21.709, 23.006], [-4.463, -19.875, 24.561], [-4.463, -19.881, 21.444], [-6.048, -18.961, 23.004], [-6.049, -17.124, 24.552], [-6.049, -17.131, 21.436], [-7.637, -16.214, 22.995], [-7.636, -14.381, 24.55], [-7.639, -14.382, 21.434], [-9.222, -13.464, 22.996], [-9.225, -11.633, 24.552], [-9.223, -11.632, 21.43], [-10.81, -10.719, 22.995], [-10.809, -8.889, 24.554], [-10.813, -8.886, 21.433], [-2.877, -18.962, 23.0], [-2.88, -17.125, 24.551], [-2.878, -17.132, 21.436], [-4.465, -16.208, 22.992], [-4.468, -14.377, 24.547], [-4.467, -14.377, 21.422], [-6.052, -13.464, 22.989], [-6.055, -11.634, 24.549], [-6.054, -11.628, 21.433], [-7.642, -10.714, 22.995], [-7.642, -8.886, 24.554], [-7.641, -8.881, 21.434], [-4.467, -10.717, 22.996], [-4.467, -8.889, 24.558], [-4.466, -8.884, 21.441], [-0.064, 0.188, 18.328], [-5.596, -1.896, 18.342], [-1.635, -3.993, 18.389], [-7.19, -6.028, 18.349], [-3.242, -8.076, 18.331], [0.727, -10.128, 18.361], [-4.803, -12.201, 18.358], [-0.859, -14.262, 18.364], [-4.305, -5.33, 18.026], [-0.337, -7.381, 18.046], [-5.879, -9.463, 18.025], [-1.902, -11.525, 18.025], [2.045, -13.544, 18.061], [-3.499, -15.638, 18.026], [-2.68, -1.249, 18.024], [-8.248, -3.28, 18.042], [-8.977, -1.4, 15.775], [-5.011, -3.46, 15.775], [-1.046, -5.521, 15.775], [-6.598, -7.581, 15.775], [-2.632, -9.642, 15.775], [1.333, -11.702, 15.775], [-4.218, -13.763, 15.775], [-0.253, -15.823, 15.775], [-3.687, -6.902, 15.335], [0.278, -8.962, 15.335], [-5.273, -11.023, 15.335], [-1.308, -13.083, 15.335], [2.657, -15.144, 15.335], [-6.066, -0.72, 15.335], [-2.101, -2.781, 15.335], [-7.652, -4.841, 15.335], [-8.437, -2.8, 13.061], [-4.471, -4.86, 13.061], [-0.506, -6.921, 13.061], [-6.058, -8.981, 13.061], [-2.092, -11.042, 13.061], [1.873, -13.102, 13.061], [-3.678, -15.163, 13.061], [-2.885, -0.74, 13.061], [-3.147, -8.302, 12.534], [0.818, -10.362, 12.534], [-4.733, -12.423, 12.534], [-0.768, -14.483, 12.534], [-9.492, -0.06, 12.534], [-5.526, -2.12, 12.534], [-1.561, -4.181, 12.534], [-7.112, -6.241, 12.534], [-7.897, -4.2, 10.26], [-3.931, -6.26, 10.26], [0.034, -8.321, 10.26], [-5.517, -10.381, 10.26], [-1.552, -12.442, 10.26], [2.413, -14.502, 10.26], [-6.31, -0.079, 10.26], [-2.345, -2.14, 10.26], [-2.607, -9.702, 9.782], [1.358, -11.762, 9.782], [-4.193, -13.823, 9.782], [-0.228, -15.883, 9.782], [-8.952, -1.46, 9.782], [-4.986, -3.52, 9.782], [-1.021, -5.581, 9.782], [-6.572, -7.641, 9.782], [-7.357, -5.6, 7.596], [-3.391, -7.66, 7.596], [0.574, -9.721, 7.596], [-4.977, -11.781, 7.596], [-1.012, -13.842, 7.596], [2.953, -15.902, 7.596], [-5.77, -1.479, 7.596], [-1.805, -3.539, 7.596], [-2.067, -11.102, 7.19], [1.898, -13.162, 7.19], [-3.653, -15.223, 7.19], [-2.86, -0.799, 7.19], [-8.412, -2.86, 7.19], [-4.446, -4.92, 7.19], [-0.481, -6.981, 7.19], [-6.032, -9.041, 7.19]]}}], "run_times": ["starting structure from the learned potential PET-MAD, 2 runs (118 to 134 atoms): 49 to 67 s each on 16 vCPUs (AMD EPYC).", "r²SCAN+rVV10 relaxation in our DFT code, 2 runs (118 to 134 atoms): 412 to 699 s each on 60 vCPUs (AMD EPYC).", "r²SCAN+rVV10 single point in our DFT code, 2 runs (118 to 134 atoms): 121 to 223 s each on 60 vCPUs (AMD EPYC).", "r²SCAN+rVV10 single points on the whole and its two parts in our DFT code (118 atoms): 144 s on 60 vCPUs (AMD EPYC).", "r²SCAN+rVV10 single points on the whole and its two parts in our DFT code (134 atoms): 258 s on 60 vCPUs (AMD EPYC)."]}